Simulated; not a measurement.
{"formula": "K3BiP2S8", "space_group": "P2_12_12_1", "property": "orbital make-up of the electronic states", "method": {"name": "r²SCAN+rVV10, with Löwdin's projections of the states", "program": "our DFT code", "known_error": "In our tests on 61 crystals, our DFT code and VASP agreed within 0.05 eV on a centre and 1 point on a share nine times in ten, but another choice of orbitals often changes a share by 10 to 60% of itself, and typically moves a centre by 0.1 eV, or by 0.3 for an early metal's d and 0.7 for a metal's p."}, "notes": ["Our DFT code projects the states on free atoms' orbitals, made orthogonal by Löwdin's method, and our own script averages over energy, so counts and shares are approximate.", "A shell's centre is the mean energy of the middle 80% of its filled states, over all its element's atoms, and its marks are the means around their 10% and 90% points. Its count includes its share of the bonds, so a formally empty shell has one too.", "Energies are from the valence-band top, and states are counted down to −17 eV. A shell may have gaps between its marks, so its centre is a mean and needn't be a level. Weight in a distant band can pull a mark far out, and the centre too.", "The shares of the highest filled and the lowest empty state are means over any states that are degenerate with them. Those within 0.3 eV can differ, since a flatter band nearby can outweigh that state.", "The rest of the states lies in shells that aren't named, such as most elements' outer s, or in no orbital, as between the atoms. Most metals' empty p shells aren't projected on, so their neighbours' counts and shares take in part of that weight.", "These states are calculated without spin–orbit coupling, which would split Bi 6p.", "The remaining notes are on the crystal's structure and ground state.", "Without spin–orbit coupling, the gap in r²SCAN+rVV10 of a compound of Pb, Bi or Po can be far wider than the real one, as it is in PbTe and Bi₂Te₃.", "With spin–orbit coupling a gap in r²SCAN+rVV10 is usually too narrow, so it needn't be nearer the real one than the gap without."], "caution": "The crystal's structure or ground state is in some doubt; see the notes after the results.", "structure": {"cell": {"a": 6.757, "b": 8.987, "c": 23.757}, "sites": [["K", "4a", 0.0006, 0.0796, 0.2866], ["K", "4a", 0.0074, 0.5334, 0.8104], ["K", "4a", 0.0059, 0.2485, 0.0754], ["Bi", "4a", 0.0563, 0.3565, 0.5517], ["P", "4a", 0.0074, 0.1235, 0.845], ["P", "4a", 0.0284, 0.8463, 0.0934], ["S", "4a", 0.0091, 0.6523, 0.567], ["S", "4a", 0.0204, 0.9027, 0.1742], ["S", "4a", 0.0285, 0.894, 0.834], ["S", "4a", 0.0579, 0.6174, 0.0802], ["S", "4a", 0.2281, 0.4158, 0.445], ["S", "4a", 0.2373, 0.7051, 0.6911], ["S", "4a", 0.2382, 0.0615, 0.5512], ["S", "4a", 0.252, 0.2207, 0.815]], "relaxed_in": "r²SCAN+rVV10", "starting_structure": "a calculated one from the Materials Project"}, "values": {"filled_shells": {"K 3p": {"electrons_per_atom": 6.0, "centre_eV": -13.07, "lower_mark_eV": -13.3, "upper_mark_eV": -12.6}, "Bi 6s": {"electrons_per_atom": 2.0, "centre_eV": -10.08, "lower_mark_eV": -13.5, "upper_mark_eV": -3.4}, "Bi 6p": {"electrons_per_atom": 2.1, "centre_eV": null, "lower_mark_eV": null, "upper_mark_eV": -2.0}, "P 3p": {"electrons_per_atom": 2.8, "centre_eV": null, "lower_mark_eV": null, "upper_mark_eV": -4.3}, "S 3p": {"electrons_per_atom": 4.7, "centre_eV": -2.28, "lower_mark_eV": -5.9, "upper_mark_eV": -0.6}}, "shares_within_0.3_eV_of_the_valence_band_top_percent": {"S 3p": 97, "the rest": 2}, "shares_within_0.3_eV_of_the_conduction_band_bottom_percent": {"Bi 6p": 39, "S 3p": 34, "P 3p": 6, "the rest": 21}, "shares_of_the_highest_filled_state_percent": {"S 3p": 98, "the rest": 2}, "shares_of_the_lowest_empty_state_percent": {"Bi 6p": 35, "S 3p": 33, "P 3p": 7, "the rest": 25}}, "ground_state": {"method": "r²SCAN+rVV10", "program": "our DFT code", "energy_above_hull_meV_per_atom": 0, "magnetic_order": "none"}, "notes_on_the_results": {"notes": ["Part of Bi 6p lies far down, among the s bands, which pull its lower mark down to −11.4 eV, and can pull its centre too, which comes out at −4.17 eV, so neither is given as a value.", "Part of P 3p lies far down, among the s bands, which pull its lower mark down to −13.1 eV, and can pull its centre too, which comes out at −7.73 eV, so neither is given as a value.", "The highest energy at which K 3p holds most of the states is −12.86 eV, with no empty range between that and the next filled states.", "The remaining notes are on the crystal's structure and ground state.", "The ground state's band edges weren't searched for again with spin–orbit coupling, so its gap with that may be too wide."]}, "run_times": {"this_property": ["Our DFT code, r²SCAN+rVV10 single point with density of states (56 atoms, 36 k-points, 168-point k-mesh for the density of states): 9.4 min on 16 vCPUs (AMD EPYC)."]}}